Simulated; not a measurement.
{"formula": "Li3CoH6", "space_group": "C2/m", "property": "orbital make-up of the electronic states", "method": {"name": "r²SCAN, with Löwdin's projections of the states", "program": "our DFT code", "known_error": "In our tests on 61 crystals, our DFT code and VASP agreed within 0.05 eV on a centre and 1 point on a share nine times in ten, but another choice of orbitals often changes a share by 10 to 60% of itself, and typically moves a centre by 0.1 eV, or by 0.3 for an early metal's d and 0.7 for a metal's p."}, "notes": ["Our DFT code projects the states on free atoms' orbitals, made orthogonal by Löwdin's method, and our own script averages over energy, so counts and shares are approximate.", "A shell's centre is the mean energy of the middle 80% of its filled states, over all its element's atoms, and its marks are the means around their 10% and 90% points. Its count includes its share of the bonds, so a formally empty shell has one too.", "Energies are from the valence-band top, and states are counted down to −12 eV. A shell may have gaps between its marks, so its centre is a mean and needn't be a level. Weight in a distant band can pull a mark far out, and the centre too.", "The shares of the highest filled and the lowest empty state are means over any states that are degenerate with them. Those within 0.3 eV can differ, since a flatter band nearby can outweigh that state.", "The rest of the states lies in shells that aren't named, such as most elements' outer s, or in no orbital, as between the atoms. Most metals' empty p shells aren't projected on, so their neighbours' counts and shares take in part of that weight.", "The remaining notes are on the crystal's structure and ground state.", "The gap in r²SCAN is typically 20 to 30% too narrow, by our tests."], "caution": "The crystal's structure or ground state is in some doubt; see the notes after the results.", "values": {"filled_shells": {"Co 3d": {"electrons_per_atom": 8.0, "centre_eV": -0.68, "lower_mark_eV": -3.2, "upper_mark_eV": 0.0}, "H 1s": {"electrons_per_atom": 1.4, "centre_eV": -2.95, "lower_mark_eV": -5.7, "upper_mark_eV": -1.3}}, "shares_within_0.3_eV_of_the_valence_band_top_percent": {"Co 3d": 96, "H 1s": 2, "the rest": 2}, "shares_within_0.3_eV_of_the_conduction_band_bottom_percent": {"Co 3d": 49, "H 1s": 28, "the rest": 23}, "shares_of_the_highest_filled_state_percent": {"Co 3d": 99, "the rest": 1}, "shares_of_the_lowest_empty_state_percent": {"Co 3d": 52, "H 1s": 23, "the rest": 25}}, "structure": {"cell": {"a": 7.988, "b": 4.626, "c": 4.647, "beta": 124.48}, "sites": [["Li", "2a", 0, 0, 0], ["Li", "4i", 0.2453, 0, 0.7333], ["Co", "2d", 0, 0.5, 0.5], ["H", "4i", 0.279, 0, 0.1895], ["H", "8j", 0.0492, 0.2695, 0.3267]], "relaxed_in": "r²SCAN", "starting_structure": "a calculated one from the Alexandria database"}, "ground_state": {"method": "r²SCAN", "program": "our DFT code", "energy_above_hull_meV_per_atom": 25, "magnetic_order": "none"}, "notes_on_the_results": {"notes": ["The remaining notes are on the crystal's structure and ground state.", "The crystal lies 25 meV per atom above another structure of this formula, one from our own calculations in space group P-31c."]}, "run_times": {"this_property": ["Our DFT code, r²SCAN single point with density of states (10 atoms, 7×7×7 k-mesh, 15×15×15 k-mesh for the density of states): 13 s on 16 vCPUs (AMD EPYC)."]}}